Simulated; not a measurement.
{"material": "amorphous SiO₂/largely crystalline HfO₂ with an oxide layer of 75% Lu and 25% Ga", "family": "dipole layers between amorphous silica and largely crystalline hafnia", "design": {"dopant": "Ga", "codopant": "Lu", "share": 75}, "added_cations_1e14_per_cm2": {"Ga": 1.81, "Lu": 5.44}, "method": "Learned potentials made this structure. NEP89 quenched the two films, and PET-MAD relaxed them, and then, with every mass set to 25 u, melted the middle of the stack at 5000 K, held it at 3200 K for 4.5 ps, cooled it to 1400 K in 9 ps and then to 100 K, and relaxed it. r²SCAN at 500 eV (PAW, Γ point, dipole correction) then relaxed it for up to 12 steps, towards 0.12 eV/Å. Atoms tagged 0 stayed where the potentials put them, and those tagged 2 moved as one body. The undoped stacks' and crystalline oxides' values were calculated beforehand in the DFT code, with the same PAW files. A threshold shift is the vacuum step of a blank, which is the same stack with a layer of HfO₂, less this stack's.", "check_against_measurements": "This method missed its check: for six elements, differences between mean shifts were 0.32 V off, where 0.25 was allowed and predicting no change gives 0.44. That supports a large change's direction, and not its size. The other quantities are unchecked. No measured shift was compared for Ga. No measured shift was compared for Lu.", "limits": "There is no silicon channel, gate metal or fixed charge, and the layer was put at the interface by hand. The potentials have no explicit long-range electrostatics. PET-MAD's energies favour large dipoles more than r²SCAN's do, so it probably exaggerates differences between layers. The slab's free faces can set its gap. The melt's height is fixed by an assumed volume for each oxide, which the added thickness mostly repeats.", "note": "This is one small glass. Its step scatters from glass to glass by 0.6 to 1.2 V, depending on the layer, so only the mean of many is a prediction. A state's shares are as the DFT code divides it among the atoms, and another division would give other shares.", "zero_of_the_shifts": "The blank only adds HfO₂ to HfO₂, which should shift nothing, yet its vacuum step lies 0.26 ± 0.05 V from that of the stack with no layer, for an unknown cause. So the zero of these shifts is unsure by about that much, and those from the blank were mostly more negative than the measured ones. This layer's mean shift is negative from the blank and positive from the stack with no layer, so the calculation doesn't show which way it moves a threshold.", "threshold_shift_of_all_cells_V": {"mean": -0.138, "standard_error": 0.07, "cells": 128, "mean_from_the_stack_with_no_layer": 0.127}, "r2SCAN": {"vacuum_step_hafnia_less_silica_eV": -1.322, "slab_gap_eV": 4.424, "highest_filled_state_shares": {"O": 0.91, "Si": 0.01, "Hf": 0.03, "Lu": 0.05, "Ga": 0.0}, "lowest_empty_state_shares": {"O": 0.39, "Si": 0.0, "Hf": 0.61, "Lu": 0.0, "Ga": 0.0}, "threshold_shift_V": 0.056, "largest_force_left_eV_per_angstrom": 0.098, "dopants": {"Ga": {"effective_coordination_number": 4.41, "oxygen_bond_angstrom": 1.875, "share_of_its_oxygens_on_Si": 0.12, "share_of_its_oxygens_on_Hf": 0.75}, "Lu": {"effective_coordination_number": 5.49, "oxygen_bond_angstrom": 2.204, "share_of_its_oxygens_on_Si": 0.5, "share_of_its_oxygens_on_Hf": 0.54}}, "Si_O_Si_bridges": 40, "oxygens_on_one_Si": 16, "O_O_bonds": 0}, "structure_from_the_learned_potentials": {"cell_angstrom": [10.5, 10.5, 29.0], "elements": "O O Si O O O O O O Si Si O Si Si Si O O O Si O O O Si O O O Si Si O O Si O O O Si O Si O O Si O O O O O Si O Si O Si Si O O Si Si Si O O O O O Si O O O O Si Si O O O O Hf O O Hf Hf O O Hf O O O Hf O O O O O O O O O Hf O O O Hf Hf O O Hf O Hf O O Hf O Hf O Hf O O O Hf O Hf Hf O O O O O Hf Hf O Hf Hf Hf Hf O O O O O O Hf O O O O Hf O O O O Lu O O O Lu O Lu O O Ga O Lu Lu O O Lu O Ga", "tags": "01111011100000101111101111100001011011100010001001100011011011101101010121122121111122211211222211222111122221212111122222112112111111221122222211111111111111111111", "positions_angstrom": [[4.499, 5.243, 8.124], [2.021, 3.041, 9.861], [4.21, 2.793, 13.256], [8.033, 9.448, 12.854], [2.968, 2.893, 12.208], [5.368, 9.921, 7.953], [7.942, 2.855, 15.753], [1.274, 1.239, 13.84], [9.923, 3.264, 12.539], [0.792, 3.009, 8.774], [7.914, 2.068, 6.5], [8.447, 5.785, 8.633], [2.76, 0.124, 5.759], [0.438, 2.083, 5.989], [7.803, 6.103, 10.132], [2.792, 8.955, 5.346], [0.755, 7.136, 12.838], [8.511, 5.123, 11.152], [7.7, 7.885, 12.462], [6.298, 7.596, 13.254], [8.613, 7.004, 13.495], [0.823, 3.657, 5.605], [3.156, 9.224, 11.169], [5.979, 1.029, 9.975], [1.85, 10.028, 11.766], [7.884, 2.217, 11.247], [2.625, 3.956, 11.049], [3.788, 9.513, 8.147], [1.086, 4.467, 8.055], [6.609, 2.054, 5.495], [2.963, 7.455, 6.177], [2.684, 7.65, 11.007], [4.731, 3.863, 5.869], [5.979, 3.554, 9.888], [5.14, 4.918, 9.595], [4.02, 1.155, 5.341], [2.197, 6.712, 12.224], [0.085, 10.254, 18.067], [4.357, 9.481, 12.159], [8.201, 5.135, 7.176], [9.337, 1.757, 5.746], [6.716, 5.608, 6.607], [10.139, 0.92, 11.694], [8.079, 3.522, 7.204], [2.84, 0.066, 7.379], [6.01, 0.874, 8.369], [6.179, 6.088, 9.948], [5.057, 2.26, 6.027], [9.622, 5.495, 6.406], [9.481, 2.376, 11.261], [6.32, 2.325, 10.902], [3.342, 8.028, 7.654], [1.396, 0.926, 5.299], [5.08, 5.308, 6.594], [2.532, 0.754, 14.871], [7.157, 4.159, 16.243], [7.493, 1.018, 7.69], [8.732, 0.741, 14.674], [1.715, 5.175, 11.718], [1.676, 6.366, 6.194], [3.892, 4.843, 10.604], [8.972, 9.751, 14.138], [10.012, 2.81, 9.774], [4.261, 6.503, 5.796], [3.435, 9.73, 9.687], [0.023, 9.592, 13.634], [0.707, 5.04, 6.543], [0.733, 0.222, 12.631], [0.707, 1.94, 7.571], [7.94, 7.604, 10.885], [5.08, 1.998, 7.64], [3.863, 1.54, 14.3], [9.049, 4.708, 22.162], [5.595, 10.064, 19.951], [2.211, 6.307, 15.799], [3.798, 2.121, 23.267], [7.298, 2.122, 23.269], [4.333, 4.18, 14.049], [5.547, 6.07, 23.642], [1.982, 9.163, 18.094], [2.034, 0.036, 19.89], [1.371, 7.974, 19.527], [5.634, 4.886, 19.948], [9.187, 8.756, 17.644], [0.294, 8.844, 21.886], [9.05, 3.266, 23.691], [3.797, 8.844, 21.883], [2.112, 5.271, 20.013], [10.371, 4.806, 14.695], [3.802, 6.122, 21.684], [8.822, 2.12, 19.328], [5.16, 6.933, 15.702], [7.292, 8.842, 21.884], [9.042, 9.956, 22.169], [7.296, 6.124, 21.684], [9.043, 0.822, 23.642], [0.157, 5.375, 17.807], [0.392, 6.313, 19.622], [5.545, 9.96, 22.172], [7.302, 3.593, 21.876], [2.047, 3.263, 23.685], [0.044, 0.912, 19.652], [3.525, 2.443, 18.44], [3.967, 5.231, 15.75], [9.136, 4.948, 19.971], [0.298, 6.124, 21.682], [5.55, 4.71, 22.16], [5.546, 0.825, 23.648], [0.294, 7.367, 23.272], [8.933, 10.199, 20.112], [3.796, 7.368, 23.272], [10.499, 2.973, 16.656], [9.042, 8.512, 23.696], [5.75, 7.332, 19.388], [7.189, 0.844, 19.51], [9.098, 7.459, 19.224], [7.404, 6.25, 19.285], [0.296, 2.12, 23.266], [2.046, 6.068, 23.638], [3.8, 3.592, 21.874], [2.046, 0.821, 23.639], [0.294, 0.873, 21.683], [7.45, 7.378, 17.32], [5.282, 3.439, 18.476], [7.292, 7.368, 23.273], [7.524, 5.362, 15.281], [9.575, 3.654, 18.314], [2.046, 9.955, 22.167], [7.154, 7.27, 15.224], [3.897, 6.266, 19.464], [3.822, 10.161, 17.945], [7.627, 10.096, 17.786], [5.557, 2.144, 20.044], [0.559, 8.268, 16.772], [3.804, 0.873, 21.685], [2.046, 8.511, 23.695], [3.985, 0.827, 19.583], [0.832, 2.654, 18.961], [7.293, 0.874, 21.685], [0.298, 3.593, 21.872], [5.543, 8.514, 23.701], [2.05, 4.707, 22.16], [9.046, 6.07, 23.64], [5.548, 3.268, 23.687], [4.106, 5.103, 17.886], [6.391, 1.806, 17.792], [5.392, 8.652, 17.681], [5.578, 3.876, 16.372], [5.938, 9.452, 15.591], [2.042, 0.995, 16.374], [9.909, 5.45, 12.705], [7.578, 4.531, 17.853], [9.858, 2.671, 14.665], [3.47, 7.689, 18.101], [2.421, 3.827, 16.189], [1.924, 2.539, 17.39], [8.709, 8.786, 15.453], [4.576, 8.612, 14.005], [7.011, 0.766, 16.078], [2.721, 9.625, 14.766], [5.512, 2.41, 12.323], [1.34, 7.932, 14.777], [3.179, 6.988, 13.488], [0.948, 4.984, 16.151]]}, "structure_after_r2SCAN": {"cell_angstrom": [10.5, 10.5, 29.0], "elements": "O O Si O O O O O O Si Si O Si Si Si O O O Si O O O Si O O O Si Si O O Si O O O Si O Si O O Si O O O O O Si O Si O Si Si O O Si Si Si O O O O O Si O O O O Si Si O O O O Hf O O Hf Hf O O Hf O O O Hf O O O O O O O O O Hf O O O Hf Hf O O Hf O Hf O O Hf O Hf O Hf O O O Hf O Hf Hf O O O O O Hf Hf O Hf Hf Hf Hf O O O O O O Hf O O O O Hf O O O O Lu O O O Lu O Lu O O Ga O Lu Lu O O Lu O Ga", "tags": "01111011100000101111101111100001011011100010001001100011011011101101010121122121111122211211222211222111122221212111122222112112111111221122222211111111111111111111", "positions_angstrom": [[4.499, 5.243, 8.124], [2.045, 2.96, 9.813], [4.24, 2.694, 13.178], [8.056, 9.38, 12.762], [2.973, 2.785, 12.159], [5.368, 9.921, 7.953], [8.059, 2.727, 15.645], [1.322, 1.122, 13.758], [9.98, 3.179, 12.448], [0.792, 3.009, 8.774], [7.914, 2.068, 6.5], [8.447, 5.785, 8.633], [2.76, 0.124, 5.759], [0.438, 2.083, 5.989], [7.79, 6.065, 10.11], [2.792, 8.955, 5.346], [0.784, 7.073, 12.639], [8.435, 5.065, 11.152], [7.75, 7.82, 12.356], [6.36, 7.464, 13.121], [8.698, 6.969, 13.387], [0.823, 3.657, 5.605], [3.215, 9.129, 11.102], [5.973, 0.996, 9.967], [1.925, 9.916, 11.731], [7.922, 2.114, 11.205], [2.66, 3.854, 11.001], [3.788, 9.513, 8.147], [1.086, 4.467, 8.055], [6.609, 2.054, 5.495], [2.963, 7.455, 6.177], [2.734, 7.569, 10.838], [4.731, 3.863, 5.869], [6.059, 3.53, 9.841], [5.17, 4.876, 9.575], [4.02, 1.155, 5.341], [2.227, 6.633, 12.048], [0.208, 10.103, 17.892], [4.439, 9.339, 12.07], [8.201, 5.135, 7.176], [9.337, 1.757, 5.746], [6.716, 5.608, 6.607], [10.215, 0.834, 11.572], [8.079, 3.522, 7.204], [2.84, 0.066, 7.379], [6.01, 0.874, 8.369], [6.166, 6.077, 9.94], [5.057, 2.26, 6.027], [9.622, 5.495, 6.406], [9.511, 2.284, 11.196], [6.365, 2.292, 10.86], [3.342, 8.028, 7.654], [1.396, 0.926, 5.299], [5.08, 5.308, 6.594], [2.593, 0.628, 14.769], [7.238, 4.031, 16.076], [7.493, 1.018, 7.69], [8.828, 0.637, 14.54], [1.728, 5.086, 11.594], [1.676, 6.366, 6.194], [3.944, 4.729, 10.599], [9.037, 9.64, 14.019], [10.002, 2.811, 9.738], [4.261, 6.503, 5.796], [3.434, 9.764, 9.669], [0.071, 9.474, 13.494], [0.707, 5.04, 6.543], [0.784, 0.126, 12.532], [0.707, 1.94, 7.571], [8.003, 7.576, 10.783], [5.08, 1.998, 7.64], [3.916, 1.428, 14.209], [9.18, 4.556, 21.972], [5.716, 9.903, 19.75], [2.323, 6.2, 15.632], [3.928, 1.97, 23.077], [7.428, 1.97, 23.079], [4.392, 4.096, 13.925], [5.677, 5.919, 23.452], [2.103, 9.013, 17.922], [2.159, -0.117, 19.697], [1.508, 7.819, 19.358], [5.751, 4.736, 19.78], [9.306, 8.614, 17.5], [0.424, 8.693, 21.696], [9.181, 3.114, 23.501], [3.928, 8.692, 21.692], [2.24, 5.118, 19.833], [10.459, 4.719, 14.567], [3.932, 5.97, 21.493], [8.93, 1.96, 19.124], [5.253, 6.804, 15.561], [7.422, 8.691, 21.694], [9.172, 9.805, 21.979], [7.426, 5.972, 21.493], [9.173, 0.67, 23.451], [0.265, 5.232, 17.64], [0.521, 6.163, 19.44], [5.676, 9.809, 21.982], [7.432, 3.442, 21.685], [2.177, 3.112, 23.495], [0.161, 0.771, 19.464], [3.625, 2.314, 18.298], [4.066, 5.117, 15.631], [9.263, 4.786, 19.787], [0.428, 5.973, 21.492], [5.68, 4.558, 21.97], [5.677, 0.674, 23.458], [0.425, 7.216, 23.082], [9.057, 10.047, 19.922], [3.926, 7.216, 23.082], [10.627, 2.841, 16.503], [9.172, 8.36, 23.506], [5.88, 7.178, 19.234], [7.308, 0.698, 19.329], [9.224, 7.308, 19.074], [7.529, 6.105, 19.106], [0.426, 1.969, 23.075], [2.176, 5.917, 23.448], [3.93, 3.441, 21.683], [2.176, 0.67, 23.448], [0.424, 0.722, 21.492], [7.578, 7.225, 17.172], [5.385, 3.292, 18.318], [7.423, 7.216, 23.083], [7.584, 5.229, 15.101], [9.661, 3.51, 18.124], [2.176, 9.804, 21.976], [7.248, 7.147, 15.094], [4.02, 6.126, 19.297], [3.936, 10.026, 17.754], [7.746, 9.96, 17.616], [5.681, 1.996, 19.881], [0.657, 8.103, 16.621], [3.934, 0.722, 21.494], [2.176, 8.359, 23.504], [4.105, 0.68, 19.39], [0.928, 2.525, 18.815], [7.424, 0.722, 21.495], [0.428, 3.442, 21.681], [5.673, 8.363, 23.51], [2.18, 4.556, 21.97], [9.176, 5.919, 23.45], [5.679, 3.116, 23.496], [4.227, 4.96, 17.733], [6.452, 1.634, 17.628], [5.52, 8.534, 17.565], [5.669, 3.71, 16.205], [6.044, 9.29, 15.45], [2.136, 0.866, 16.277], [9.954, 5.37, 12.595], [7.673, 4.401, 17.677], [9.953, 2.553, 14.544], [3.604, 7.551, 17.943], [2.531, 3.708, 16.051], [2.025, 2.429, 17.254], [8.803, 8.684, 15.334], [4.64, 8.455, 13.912], [7.099, 0.62, 15.916], [2.774, 9.503, 14.649], [5.552, 2.339, 12.268], [1.39, 7.803, 14.606], [3.199, 6.908, 13.314], [1.068, 4.878, 15.993]]}, "run_times": ["melt and quench of 2 cells with the learned potential PET-MAD, 64 runs (164 atoms): 2,304 to 6,166 s each on 4 vCPUs (AMD EPYC, Intel Xeon).", "r²SCAN relaxation, 128 runs (164 atoms): 111 to 1,505 s each on 16 vCPUs (AMD EPYC, Intel Xeon).", "HSE06 single point, 4 runs (164 atoms): 470 to 1,416 s each on 16 vCPUs (AMD EPYC, Intel Xeon)."]}